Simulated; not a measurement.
{"series": "A molecule parts over two of the surface's atoms (the proton's relay: none; the surface: fluorinated monoclinic HfO₂(001), with 7.6 bridging F per nm²; the atoms to which its halves are drawn: Hf and O)", "what_changes": "the etchant", "about": "These values are gathered from the members' own records, and the series may have further members that aren't given here. A pair of members is compared in the methods that have both. The methods disagree on it if two put it in opposite orders, each by more than any stated margin, and it's otherwise too close to tell if one is within that margin. Signs are counted likewise. A percentage is null where the mean size is within the margin. Agreement between methods doesn't show that they're right.", "quantities": [{"quantity": "the largest rise on the whole way from the reactants to the products, any desorption included, in eV", "methods_and_checks": ["Plane-wave PAW DFT on slabs in the DFT code, with no zero-point terms. A learned potential proposed the structures, r²SCAN+rVV10 converged them, and any other method is a single point on those. This sort of step hasn't been checked against measurements. Where 17 saddles from the same search were set against experiments, mostly for small molecules on silicon and metals, r²SCAN+rVV10's energy from the gas was off by 0.38 eV on average (70% of their mean size), and too low in 16. RPBE has no dispersion term, so can put a state that dispersion binds, as it does a large adsorbed molecule, far too high. The methods' agreement is therefore also counted without it."], "members": [{"member": "HBr", "note": "No saddle was found. Its own record lists a doubt.", "r²SCAN+rVV10": 0.0}, {"member": "HCl", "note": "No saddle was found. Its own record lists a doubt.", "r²SCAN+rVV10": 0.0}, {"member": "HF", "note": "No saddle was found. Its own record lists a doubt.", "r²SCAN+rVV10": 0.0}]}, {"quantity": "the reaction energy, in eV", "methods_and_checks": ["Plane-wave PAW DFT on slabs in the DFT code, with no zero-point terms. A learned potential proposed the structures, r²SCAN+rVV10 converged them, and any other method is a single point on those. This sort of step hasn't been checked against measurements. Where 17 saddles from the same search were set against experiments, mostly for small molecules on silicon and metals, r²SCAN+rVV10's energy from the gas was off by 0.38 eV on average (70% of their mean size), and too low in 16. RPBE has no dispersion term, so can put a state that dispersion binds, as it does a large adsorbed molecule, far too high. The methods' agreement is therefore also counted without it."], "members": [{"member": "HBr", "note": "Its own record lists a doubt. Its path ends as Br (on 1 Hf) + H (on 1 O).", "r²SCAN+rVV10": -1.44, "HSE06-D3(BJ)": -1.51, "rev-vdW-DF2": -1.17, "RPBE": -0.57, "ωB97M-V": -1.49}, {"member": "HCl", "note": "Its own record lists a doubt. Its path ends as Cl (on 1 Hf) + H (on 1 O).", "r²SCAN+rVV10": -1.43, "HSE06-D3(BJ)": -1.44, "rev-vdW-DF2": -1.18, "RPBE": -0.61, "ωB97M-V": -1.47}, {"member": "HF", "note": "Its own record lists a doubt. Its path ends as F (on 1 Hf) + H (on 1 O).", "r²SCAN+rVV10": -1.67, "HSE06-D3(BJ)": -1.54, "rev-vdW-DF2": -1.43, "RPBE": -0.98, "ωB97M-V": -1.66}], "agreement": {"margin": 0.03, "all methods but RPBE": {"on_each_member's_sign": {"agree": 3, "disagree": 0}, "on_each_pair's_order": {"agree": 1, "disagree": 0, "too_close_to_tell": 2}}, "all methods": {"on_each_member's_sign": {"agree": 3, "disagree": 0}, "on_each_pair's_order": {"agree": 1, "disagree": 1, "too_close_to_tell": 1}}, "HSE06-D3(BJ) against r²SCAN+rVV10": {"on_each_member's_sign": {"agree": 3, "disagree": 0}, "on_each_pair's_order": {"agree": 1, "disagree": 0, "too_close_to_tell": 2}, "mean_difference": 0.0167, "mean_absolute_difference_as_percent_of_the_mean_size": 4.6, "mean_absolute_difference_in_changes_between_members_as_percent_of_their_mean_size": 83.3}, "rev-vdW-DF2 against r²SCAN+rVV10": {"on_each_member's_sign": {"agree": 3, "disagree": 0}, "on_each_pair's_order": {"agree": 2, "disagree": 0, "too_close_to_tell": 1}, "mean_difference": 0.253, "mean_absolute_difference_as_percent_of_the_mean_size": 16.7, "mean_absolute_difference_in_changes_between_members_as_percent_of_their_mean_size": 12.5}, "ωB97M-V against r²SCAN+rVV10": {"on_each_member's_sign": {"agree": 3, "disagree": 0}, "on_each_pair's_order": {"agree": 2, "disagree": 0, "too_close_to_tell": 1}, "mean_difference": -0.0267, "mean_absolute_difference_as_percent_of_the_mean_size": 2.2, "mean_absolute_difference_in_changes_between_members_as_percent_of_their_mean_size": 25.0}, "RPBE against r²SCAN+rVV10": {"on_each_member's_sign": {"agree": 3, "disagree": 0}, "on_each_pair's_order": {"agree": 2, "disagree": 0, "too_close_to_tell": 1}, "mean_difference": 0.793, "mean_absolute_difference_as_percent_of_the_mean_size": 52.4, "mean_absolute_difference_in_changes_between_members_as_percent_of_their_mean_size": 75.0}}}]}